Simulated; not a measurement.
{"material": "NbB₂ on AlGaAs₂(001)", "family": "semiconductors under one contact", "design": {"semiconductor": "AlGaAs2", "face": "(001)", "contact": "NbB2"}, "name": "NbB₂ on AlGaAs₂(001)", "semiconductor": "AlGaAs2", "semiconductor_face": "(001)", "contact": "NbB2", "contact_structure": "AlB₂ type", "contact_space_group": "P6/mmm", "spin": "none, so any magnetic order is left out", "terminating_element": null, "segregated_element": null, "method": "Periodic cells of alternating semiconductor and contact, each with two interfaces and its own orientation of the contact, which takes the strain. The learned potential PET-MAD chose each cell's endings and arrangement. Our DFT code then relaxed all but the semiconductor's middle in r²SCAN (PAW, 480 eV). A barrier joins r²SCAN's Fermi level to the bulk's HSE06 band edges through the electrostatic potential in that middle, with spin–orbit coupling in the valence edge. It and the interface energy are means of the cell's two interfaces. The interface energy is against the bulk semiconductor and the strained contact, whose strain energy is the learned potential's, at the chemical potentials given, which are in the middle of any range that is left free, and against the pure element for any added atoms. That with no reservoir has each cell at the potentials that favour it least, of those that the two crystals allow with the difference between the two mixed elements held as given. A relaxation has settled once its forces are under 0.12 eV/Å and the next step promises under 0.03 eV, or once they are under 0.35 eV/Å and two steps have gained under 0.03 eV.", "check_against_measurements": {"summary": "The calculated electron barriers were compared with 84 published values, for cleanly laid metals and a few silicides on 16 semiconductors, and their difference between two semiconductors under one contact was 0.42 eV off (root mean square), or 0.38 eV without two partly finished cases. Diamond, SiC, GaN and ZnO were then set aside, as their barriers had been 0.6 to 1.2 eV off in separate checks of changing the contact, and on the other eleven it was 0.30 eV off, against 0.58 eV for predicting none, with barriers that were 0.16 eV too low on average, and nearly 0.4 eV on ZnS, ZnTe and CdTe. The difference between two contacts on one III–V crystal was worse than predicting none, and so was that between two nitrides or other such compounds on Si or Ge. On Ge, counting a later comparison, six of the seven contacts that were calculated under 0.35 eV measure 0.49 to 0.60. The ordered alloys, InAs, GaSb, AlSb, AlP, BP, BAs, BeTe, CdSe, the polar faces of CdS, compound contacts on any of these but Si and Ge, hole barriers, interface energies and the effect of changing the face are unchecked.", "properties": {"electron barrier": {"bar": "missed, with an error in a change of 0.42 eV, against a bar of 0.40 and 1.50 for predicting no change, once two partly finished cases are counted", "least_change_taken_as_resolved": "0.45 eV"}}, "failed": {"a barrier's change between two contacts on one III–V crystal": "an error in a change of 0.22 eV, against a bar of 0.40 and 0.17 for predicting no change", "a barrier's change between two nitrides or other such compounds on Si or Ge": "an error in a change of 0.36 eV, against a bar of 0.40 and 0.26 for predicting no change"}}, "notes": ["arsenic's chemical potential is against its layers as r²SCAN relaxed them, which lie much further apart than in grey arsenic", "every interface is clean and at 0 K; the search lets the outer 3 to 4 Å of each crystal mix, which for a reactive metal can take up most or all of the contact, as that may be only 11 Å thick", "the search is short and can miss the lowest arrangement, and the barriers have no image lowering or band bending", "the k-mesh is shifted to leave out the zone's centre, so states at a band's very edge aren't sampled; a negative barrier means that the Fermi level lies in the band, and its size is rough", "VASP supplied the band edges' small steps from the k-mesh to the true extrema, and the spin–orbit shift", "the two mixed elements' chemical potentials differ as the energies of formation of AlAs and GaAs do, or as nearly as the contact allows", "AlGaAs₂ is an ordered crystal, which stands for the alloy with equal parts", "a parent compound's calculated gap is 0.2 to 0.4 eV too narrow, so this crystal's is probably narrower than the real alloy's"], "caution": "Some of these results are doubtful; see the notes after them.", "electron_barrier_eV": 0.78, "hole_barrier_eV": 0.96, "hse06_band_gap_eV": 1.74, "interface_energy_J_per_m2": 1.43, "interface_energy_with_no_reservoir_J_per_m2": 2.67, "values_are": "means over the cells", "cells_without_a_result": 0, "barrier_standard_error_eV": 0.09, "barrier_standard_error_is": "from these cells' scatter", "chemical_potentials_against_the_elements_eV": {"Al": -0.79, "Ga": -0.45, "As": -0.45, "Nb": -1.13, "B": -0.57}, "cells": [{"contact_face": "(0001)", "contact_strains_percent": [5.7, 1.7], "area_angstrom2": 80.6, "formula": "Al20As45B72Ga20Nb45", "electron_barrier_eV": 0.67, "hole_barrier_eV": 1.06, "interface_energy_J_per_m2": 1.1, "k_mesh": [6, 2, 1], "largest_force_eV_per_angstrom": 0.04, "relaxation_settled": true, "thickest_mixed_layer_angstrom": 0.0, "contact_atoms": 117, "contact_atoms_over_3.6_angstrom_from_the_semiconductors": 91, "structure_from_the_learned_potential": {"lattice_angstrom": [[4.015, 4.015, 0.0], [-12.044, 8.029, 0.0], [6.488, -2.48, 39.518]], "species": ["Nb", "Nb", "Nb", "Nb", "Nb", "Nb", "Nb", "Nb", "Nb", "B", "B", "B", "B", "B", "B", "B", "B", "B", "B", "B", "B", "B", "B", "B", "B", "B", "B", "Nb", "Nb", "Nb", "Nb", "Nb", "Nb", "Nb", "Nb", "Nb", "As", "As", "As", "As", "As", "Al", "Al", "Al", "Al", "Al", "As", "As", "As", "As", "As", "Ga", "Ga", "Ga", "Ga", "Ga", "As", "As", "As", "As", "As", "Al", "Al", "Al", "Al", "Al", "As", "As", "As", "As", "As", "Ga", "Ga", "Ga", "Ga", "Ga", "As", "As", "As", "As", "As", "Al", "Al", "Al", "Al", "Al", "As", "As", "As", "As", "As", "Ga", "Ga", "Ga", "Ga", "Ga", "As", "As", "As", "As", "As", "Al", "Al", "Al", "Al", "Al", "As", "As", "As", "As", "As", "Ga", "Ga", "Ga", "Ga", "Ga", "As", "As", "As", "As", "As", "Nb", "Nb", "Nb", "Nb", "Nb", "Nb", "Nb", "Nb", "Nb", "B", "B", "B", "B", "B", "B", "B", "B", "B", "B", "B", "B", "B", "B", "B", "B", "B", "B", "Nb", "Nb", "Nb", "Nb", "Nb", "Nb", "Nb", "Nb", "Nb", "B", "B", "B", "B", "B", "B", "B", "B", "B", "B", "B", "B", "B", "B", "B", "B", "B", "B", "Nb", "Nb", "Nb", "Nb", "Nb", "Nb", "Nb", "Nb", "Nb", "B", "B", "B", "B", "B", "B", "B", "B", "B", "B", "B", "B", "B", "B", "B", "B", "B", "B"], "cartesian_positions_angstrom": [[-4.911, 4.919, -16.46], [-7.145, 7.154, -16.46], [-4.021, 8.044, -16.454], [-1.793, 5.816, -16.451], [-6.248, 10.272, -16.449], [-2.68, 2.688, -16.448], [-9.376, 9.387, -16.446], [0.433, 3.587, -16.437], [-0.445, 0.458, -16.436], [-2.228, 7.603, -14.838], [-5.816, 8.481, -14.836], [-5.352, 6.716, -14.819], [-6.706, 5.355, -14.817], [-1.368, 4.031, -14.818], [-10.691, 8.041, -14.816], [-3.572, 6.266, -14.811], [-8.486, 5.804, -14.813], [-7.582, 8.945, -14.801], [-4.478, 3.126, -14.803], [-8.023, 10.716, -14.796], [-3.118, 4.488, -14.799], [2.231, 3.151, -14.796], [-0.02, 5.37, -14.799], [1.77, 4.908, -14.792], [-8.941, 7.584, -14.797], [0.884, 1.81, -14.782], [-0.898, 2.232, -14.783], [-4.928, 4.905, -13.362], [-7.131, 7.164, -13.358], [-2.668, 2.696, -13.335], [-9.392, 9.38, -13.334], [-4.018, 8.04, -13.3], [0.382, 3.632, -13.279], [-0.389, 0.408, -13.28], [-6.227, 10.237, -13.278], [-1.809, 5.847, -13.277], [-2.19, 7.916, -11.341], [-5.839, 8.166, -11.338], [-1.596, 3.979, -11.324], [-10.439, 8.082, -11.325], [2.011, 4.013, -11.287], [-6.018, 6.035, -10.044], [-1.965, 5.967, -9.891], [-6.066, 10.11, -9.887], [-1.989, 2.002, -9.879], [1.996, 2.026, -9.867], [-4.031, 5.985, -8.586], [-8.009, 6.069, -8.588], [0.019, 6.057, -8.495], [-8.043, 10.011, -8.486], [0.0, 2.01, -8.469], [-4.012, 8.035, -7.17], [-4.035, 4.04, -7.07], [0.001, 4.033, -7.072], [-8.006, 8.011, -7.067], [-8.028, 12.036, -7.068], [-10.026, 8.021, -5.669], [-2.036, 8.031, -5.688], [-5.988, 8.028, -5.687], [2.008, 4.015, -5.661], [-2.014, 4.024, -5.671], [-6.022, 10.037, -4.256], [-2.007, 6.022, -4.256], [-6.022, 6.022, -4.256], [-10.037, 10.037, -4.256], [-2.007, 2.007, -4.256], [-8.029, 6.022, -2.844], [0.0, 6.022, -2.844], [-4.015, 6.022, -2.844], [-8.029, 10.037, -2.844], [0.0, 2.007, -2.844], [-8.029, 8.029, -1.422], [-4.015, 4.015, -1.422], [-4.015, 8.029, -1.422], [0.0, 0.0, -1.422], [0.0, 4.015, -1.422], [-10.037, 8.029, 0.0], [-2.007, 8.029, 0.0], [-6.022, 8.029, 0.0], [2.007, 4.015, 0.0], [-2.007, 4.015, 0.0], [-6.022, 10.037, 1.411], [-2.007, 6.022, 1.411], [-6.022, 6.022, 1.411], [-10.037, 10.037, 1.411], [-2.007, 2.007, 1.411], [-8.029, 6.022, 2.822], [0.0, 6.022, 2.822], [-4.015, 6.022, 2.822], [-8.029, 10.037, 2.822], [0.0, 2.007, 2.822], [-8.029, 8.029, 4.245], [-4.015, 4.015, 4.245], [-4.015, 8.029, 4.245], [0.0, 0.0, 4.245], [0.0, 4.015, 4.245], [-10.029, 8.022, 5.673], [-2.011, 8.049, 5.692], [-6.017, 8.001, 5.692], [2.008, 4.01, 5.671], [-2.015, 4.015, 5.673], [-6.004, 10.022, 7.062], [-2.029, 6.029, 7.064], [-2.028, 2.004, 7.066], [-10.018, 10.032, 7.068], [-6.023, 6.017, 7.15], [-0.003, 2.0, 8.448], [-0.034, 6.008, 8.485], [-7.997, 10.035, 8.488], [-8.069, 6.026, 8.559], [-3.98, 6.003, 8.564], [0.025, 3.996, 9.858], [3.987, 4.019, 9.858], [-8.075, 8.068, 9.924], [-3.969, 3.956, 9.925], [-4.015, 8.024, 9.958], [2.005, 3.999, 11.308], [-10.094, 8.443, 11.35], [-1.946, 3.567, 11.35], [-6.101, 7.832, 11.371], [-5.944, 4.177, 11.371], [-1.61, 1.605, 13.289], [1.628, 2.377, 13.292], [-8.209, 8.214, 13.305], [-3.812, 3.803, 13.306], [-6.014, 6.006, 13.318], [-0.672, 4.659, 13.351], [-7.333, 11.365, 13.354], [-5.138, 9.117, 13.388], [-2.87, 6.907, 13.389], [-0.202, 2.882, 14.802], [0.221, 1.099, 14.803], [2.897, 3.769, 14.815], [1.138, 4.227, 14.816], [0.676, 6.019, 14.822], [-8.686, 10.007, 14.824], [-9.564, 6.91, 14.83], [-2.459, 5.101, 14.831], [-1.094, 6.462, 14.832], [-6.915, 9.564, 14.834], [-7.788, 6.456, 14.842], [-4.238, 5.556, 14.843], [-2.0, 3.35, 14.841], [-10.024, 8.661, 14.842], [-4.685, 7.338, 14.848], [-3.325, 8.688, 14.85], [-5.574, 4.212, 14.864], [-6.452, 7.799, 14.864], [-1.552, 1.552, 16.458], [1.577, 2.432, 16.459], [-0.652, 4.666, 16.471], [-7.352, 11.363, 16.472], [-8.238, 8.236, 16.476], [-3.781, 3.778, 16.476], [-6.01, 6.007, 16.482], [-2.884, 6.897, 16.489], [-5.12, 9.131, 16.49], [-4.22, 5.565, 18.133], [-1.097, 6.456, 18.127], [-6.452, 7.797, 18.134], [-3.33, 8.688, 18.134], [-8.683, 10.026, 18.123], [-9.576, 6.906, 18.128], [1.133, 4.226, 18.117], [0.238, 1.106, 18.118], [-1.989, 3.335, 18.122], [-5.57, 4.217, 18.133], [-2.445, 5.109, 18.127], [-7.801, 6.449, 18.134], [-4.677, 7.341, 18.134], [-10.032, 8.679, 18.122], [-6.911, 9.572, 18.128], [-0.215, 2.879, 18.118], [2.904, 3.772, 18.117], [0.676, 6.001, 18.122], [-6.008, 6.009, 19.778], [-2.886, 6.902, 19.777], [-8.24, 8.239, 19.773], [-5.118, 9.133, 19.78], [1.575, 2.439, 19.765], [-7.349, 11.363, 19.773], [-0.655, 4.67, 19.769], [-1.548, 1.548, 19.767], [-3.778, 3.778, 19.773], [-4.22, 5.568, 21.424], [-1.099, 6.46, 21.42], [-6.45, 7.796, 21.427], [-3.329, 8.69, 21.428], [-8.68, 10.026, 21.419], [-9.574, 6.904, 21.422], [1.132, 4.228, 21.413], [0.241, 1.106, 21.413], [-1.99, 3.337, 21.414], [-5.569, 4.22, 21.424], [-2.447, 5.113, 21.42], [-7.8, 6.449, 21.428], [-4.677, 7.344, 21.427], [-10.029, 8.678, 21.418], [-6.908, 9.572, 21.422], [-0.216, 2.881, 21.413], [2.906, 3.772, 21.413], [0.675, 6.003, 21.414]]}, "structure_relaxed_in_r2scan": {"lattice_angstrom": [[4.015, 4.015, 0.0], [-12.044, 8.029, 0.0], [6.48, -2.469, 39.346]], "species": ["Nb", "Nb", "Nb", "Nb", "Nb", "Nb", "Nb", "Nb", "Nb", "B", "B", "B", "B", "B", "B", "B", "B", "B", "B", "B", "B", "B", "B", "B", "B", "B", "B", "Nb", "Nb", "Nb", "Nb", "Nb", "Nb", "Nb", "Nb", "Nb", "As", "As", "As", "As", "As", "Al", "Al", "Al", "Al", "Al", "As", "As", "As", "As", "As", "Ga", "Ga", "Ga", "Ga", "Ga", "As", "As", "As", "As", "As", "Al", "Al", "Al", "Al", "Al", "As", "As", "As", "As", "As", "Ga", "Ga", "Ga", "Ga", "Ga", "As", "As", "As", "As", "As", "Al", "Al", "Al", "Al", "Al", "As", "As", "As", "As", "As", "Ga", "Ga", "Ga", "Ga", "Ga", "As", "As", "As", "As", "As", "Al", "Al", "Al", "Al", "Al", "As", "As", "As", "As", "As", "Ga", "Ga", "Ga", "Ga", "Ga", "As", "As", "As", "As", "As", "Nb", "Nb", "Nb", "Nb", "Nb", "Nb", "Nb", "Nb", "Nb", "B", "B", "B", "B", "B", "B", "B", "B", "B", "B", "B", "B", "B", "B", "B", "B", "B", "B", "Nb", "Nb", "Nb", "Nb", "Nb", "Nb", "Nb", "Nb", "Nb", "B", "B", "B", "B", "B", "B", "B", "B", "B", "B", "B", "B", "B", "B", "B", "B", "B", "B", "Nb", "Nb", "Nb", "Nb", "Nb", "Nb", "Nb", "Nb", "Nb", "B", "B", "B", "B", "B", "B", "B", "B", "B", "B", "B", "B", "B", "B", "B", "B", "B", "B"], "cartesian_positions_angstrom": [[-4.905, 4.91, -16.412], [-7.144, 7.14, -16.413], [-4.017, 8.035, -16.402], [-1.79, 5.807, -16.397], [-6.244, 10.257, -16.399], [-2.685, 2.664, -16.406], [-9.367, 9.382, -16.4], [0.429, 3.569, -16.39], [-0.432, 0.453, -16.395], [-2.214, 7.6, -14.782], [-5.821, 8.465, -14.781], [-5.346, 6.705, -14.749], [-6.704, 5.344, -14.746], [-1.377, 4.008, -14.756], [-10.673, 8.041, -14.76], [-3.572, 6.249, -14.74], [-8.478, 5.8, -14.737], [-7.569, 8.939, -14.738], [-4.478, 3.108, -14.737], [-8.026, 10.705, -14.737], [-3.106, 4.478, -14.733], [2.239, 3.138, -14.745], [-0.007, 5.36, -14.738], [1.772, 4.898, -14.747], [-8.941, 7.57, -14.735], [0.885, 1.79, -14.704], [-0.893, 2.227, -14.705], [-4.922, 4.884, -13.319], [-7.125, 7.166, -13.319], [-2.676, 2.674, -13.284], [-9.372, 9.367, -13.29], [-4.017, 8.03, -13.269], [0.408, 3.632, -13.261], [-0.414, 0.386, -13.259], [-6.232, 10.232, -13.244], [-1.801, 5.834, -13.246], [-2.205, 7.903, -11.321], [-5.828, 8.171, -11.32], [-1.511, 3.956, -11.328], [-10.542, 8.104, -11.327], [2.002, 4.033, -11.258], [-6.024, 6.031, -10.098], [-1.977, 5.932, -9.924], [-6.056, 10.142, -9.926], [-2.018, 2.032, -9.882], [2.011, 2.007, -9.891], [-4.042, 5.977, -8.592], [-8.007, 6.078, -8.592], [-0.006, 6.057, -8.48], [-8.029, 10.013, -8.485], [-0.001, 2.014, -8.479], [-4.016, 8.034, -7.192], [-4.045, 4.043, -7.072], [-0.0, 4.029, -7.077], [-8.003, 8.011, -7.074], [-8.03, 12.038, -7.08], [-10.027, 8.024, -5.67], [-2.046, 8.034, -5.684], [-5.987, 8.028, -5.685], [2.007, 4.016, -5.66], [-2.018, 4.022, -5.67], [-6.022, 10.037, -4.256], [-2.007, 6.022, -4.256], [-6.022, 6.022, -4.256], [-10.037, 10.037, -4.256], [-2.007, 2.007, -4.256], [-8.029, 6.022, -2.844], [0.0, 6.022, -2.844], [-4.015, 6.022, -2.844], [-8.029, 10.037, -2.844], [0.0, 2.007, -2.844], [-8.029, 8.029, -1.422], [-4.015, 4.015, -1.422], [-4.015, 8.029, -1.422], [0.0, 0.0, -1.422], [0.0, 4.015, -1.422], [-10.037, 8.029, 0.0], [-2.007, 8.029, 0.0], [-6.022, 8.029, 0.0], [2.007, 4.015, 0.0], [-2.007, 4.015, 0.0], [-6.022, 10.037, 1.411], [-2.007, 6.022, 1.411], [-6.022, 6.022, 1.411], [-10.037, 10.037, 1.411], [-2.007, 2.007, 1.411], [-8.029, 6.022, 2.822], [0.0, 6.022, 2.822], [-4.015, 6.022, 2.822], [-8.029, 10.037, 2.822], [0.0, 2.007, 2.822], [-8.029, 8.029, 4.245], [-4.015, 4.015, 4.245], [-4.015, 8.029, 4.245], [0.0, 0.0, 4.245], [0.0, 4.015, 4.245], [-10.034, 8.025, 5.671], [-2.014, 8.051, 5.685], [-6.014, 8.0, 5.684], [2.008, 4.012, 5.674], [-2.009, 4.013, 5.672], [-6.003, 10.02, 7.072], [-2.021, 6.031, 7.074], [-2.019, 2.005, 7.094], [-10.021, 10.032, 7.093], [-6.018, 6.018, 7.167], [0.003, 2.003, 8.492], [-0.032, 6.035, 8.502], [-7.991, 10.013, 8.499], [-8.069, 6.044, 8.564], [-3.968, 5.989, 8.57], [0.001, 4.028, 9.907], [4.022, 3.991, 9.902], [-8.076, 8.062, 10.0], [-3.951, 3.97, 10.007], [-4.011, 8.026, 9.97], [2.014, 3.997, 11.315], [-10.1, 8.526, 11.393], [-1.926, 3.47, 11.391], [-6.061, 7.8, 11.372], [-5.972, 4.213, 11.374], [-1.619, 1.57, 13.318], [1.633, 2.412, 13.325], [-8.212, 8.238, 13.32], [-3.81, 3.791, 13.322], [-6.017, 6.01, 13.334], [-0.66, 4.665, 13.351], [-7.363, 11.362, 13.349], [-5.149, 9.119, 13.392], [-2.867, 6.91, 13.392], [-0.214, 2.883, 14.768], [0.226, 1.103, 14.769], [2.891, 3.768, 14.817], [1.136, 4.234, 14.813], [0.672, 6.015, 14.807], [-8.684, 10.018, 14.813], [-9.567, 6.921, 14.797], [-2.46, 5.095, 14.805], [-1.092, 6.463, 14.809], [-6.92, 9.569, 14.815], [-7.794, 6.459, 14.809], [-4.237, 5.558, 14.811], [-1.991, 3.361, 14.822], [-10.039, 8.654, 14.823], [-4.689, 7.337, 14.818], [-3.326, 8.694, 14.818], [-5.583, 4.208, 14.846], [-6.445, 7.808, 14.849], [-1.548, 1.564, 16.467], [1.562, 2.422, 16.461], [-0.653, 4.672, 16.474], [-7.362, 11.356, 16.475], [-8.239, 8.235, 16.468], [-3.79, 3.777, 16.468], [-6.015, 6.009, 16.472], [-2.893, 6.892, 16.482], [-5.118, 9.14, 16.484], [-4.214, 5.576, 18.08], [-1.093, 6.469, 18.078], [-6.447, 7.804, 18.084], [-3.322, 8.697, 18.089], [-8.68, 10.033, 18.077], [-9.568, 6.916, 18.076], [1.136, 4.235, 18.071], [0.246, 1.112, 18.073], [-1.986, 3.348, 18.076], [-5.578, 4.209, 18.086], [-2.459, 5.103, 18.077], [-7.81, 6.443, 18.084], [-4.691, 7.336, 18.085], [-10.04, 8.671, 18.077], [-6.923, 9.56, 18.081], [-0.226, 2.877, 18.069], [2.892, 3.761, 18.073], [0.663, 5.994, 18.074], [-6.013, 6.015, 19.722], [-2.893, 6.903, 19.706], [-8.245, 8.237, 19.718], [-5.118, 9.124, 19.713], [1.564, 2.443, 19.704], [-7.353, 11.357, 19.702], [-0.657, 4.666, 19.709], [-1.549, 1.55, 19.694], [-3.78, 3.78, 19.71], [-4.21, 5.577, 21.339], [-1.092, 6.467, 21.338], [-6.446, 7.807, 21.344], [-3.323, 8.697, 21.347], [-8.673, 10.034, 21.339], [-9.57, 6.908, 21.339], [1.138, 4.237, 21.329], [0.244, 1.113, 21.328], [-1.982, 3.347, 21.338], [-5.582, 4.212, 21.342], [-2.456, 5.107, 21.335], [-7.815, 6.438, 21.345], [-4.683, 7.338, 21.348], [-10.044, 8.67, 21.335], [-6.92, 9.567, 21.342], [-0.225, 2.872, 21.331], [2.894, 3.765, 21.336], [0.662, 5.997, 21.331]]}}, {"contact_face": "(10-10)", "contact_strains_percent": [2.3, -4.5], "area_angstrom2": 80.6, "formula": "Al20As46B81Ga21Nb48", "electron_barrier_eV": 0.96, "hole_barrier_eV": 0.78, "interface_energy_J_per_m2": 1.46, "rough_electron_barriers_at_the_semiconductors_upper_and_lower_faces_from_the_field_in_its_middle_eV": [0.9, 1.03], "k_mesh": [4, 4, 1], "largest_force_eV_per_angstrom": 0.036, "relaxation_settled": true, "thickest_mixed_layer_angstrom": 0.0, "contact_atoms": 129, "contact_atoms_over_3.6_angstrom_from_the_semiconductors": 95, "structure_from_the_learned_potential": {"lattice_angstrom": [[4.015, 8.029, 0.0], [-8.029, 4.015, 0.0], [-1.512, -2.522, 39.804]], "species": ["Nb", "Nb", "Nb", "Nb", "Nb", "Nb", "Nb", "Nb", "B", "B", "B", "B", "B", "B", "B", "B", "B", "B", "B", "B", "B", "B", "B", "B", "Nb", "Nb", "Nb", "Nb", "Nb", "Nb", "Nb", "Nb", "As", "As", "Ga", "As", "As", "As", "Al", "Al", "Al", "Al", "Al", "As", "As", "As", "As", "As", "Ga", "Ga", "Ga", "Ga", "Ga", "As", "As", "As", "As", "As", "Al", "Al", "Al", "Al", "Al", "As", "As", "As", "As", "As", "Ga", "Ga", "Ga", "Ga", "Ga", "As", "As", "As", "As", "As", "Al", "Al", "Al", "Al", "Al", "As", "As", "As", "As", "As", "Ga", "Ga", "Ga", "Ga", "Ga", "As", "As", "As", "As", "As", "Al", "Al", "Al", "Al", "Al", "As", "As", "As", "As", "As", "Ga", "Ga", "Ga", "Ga", "Ga", "As", "As", "As", "As", "As", "As", "B", "Nb", "Nb", "Nb", "Nb", "Nb", "Nb", "Nb", "Nb", "B", "B", "B", "B", "B", "B", "B", "B", "B", "B", "B", "B", "B", "B", "B", "B", "Nb", "Nb", "Nb", "Nb", "Nb", "Nb", "Nb", "Nb", "B", "B", "B", "B", "B", "B", "B", "B", "B", "B", "B", "B", "B", "B", "B", "B", "Nb", "Nb", "Nb", "Nb", "Nb", "Nb", "Nb", "Nb", "B", "B", "B", "B", "B", "B", "B", "B", "B", "B", "B", "B", "B", "B", "B", "B", "Nb", "Nb", "Nb", "Nb", "Nb", "Nb", "Nb", "Nb", "B", "B", "B", "B", "B", "B", "B", "B", "B", "B", "B", "B", "B", "B", "B", "B"], "cartesian_positions_angstrom": [[2.516, 6.529, -15.872], [-2.503, 1.515, -15.871], [-3.506, 4.523, -15.859], [-4.511, 7.535, -15.859], [0.502, 2.522, -15.839], [-0.488, 5.522, -15.839], [-1.5, 8.534, -15.837], [-6.517, 3.525, -15.837], [-0.497, 0.508, -14.947], [0.507, 7.536, -14.947], [-5.516, 5.528, -14.941], [-2.502, 6.528, -14.941], [1.514, 4.526, -14.926], [-1.503, 3.517, -14.925], [-4.512, 2.506, -14.926], [-3.507, 9.551, -14.926], [2.013, 8.038, -14.117], [-3.014, 3.006, -14.081], [-5.004, 9.054, -14.08], [-0.983, 7.02, -14.032], [-7.034, 5.039, -14.031], [-2.001, 10.044, -14.021], [-4.008, 6.029, -14.002], [0.007, 4.022, -13.998], [-6.016, 7.037, -13.205], [-2.986, 8.034, -13.207], [-1.997, 5.019, -13.202], [-5.025, 4.022, -13.204], [-1.055, 1.99, -13.201], [1.068, 6.054, -13.202], [-4.026, 11.085, -13.148], [0.025, 9.002, -13.146], [-4.946, 8.862, -11.634], [-3.066, 3.192, -11.632], [0.011, 4.026, -11.609], [2.014, 8.036, -11.461], [-6.511, 3.744, -11.1], [-1.507, 8.305, -11.098], [-1.882, 6.009, -10.369], [-6.145, 6.038, -10.366], [2.101, 6.164, -9.781], [-2.1, 1.875, -9.773], [-2.005, 10.041, -9.558], [-4.012, 6.027, -8.855], [-0.044, 5.966, -8.603], [0.045, 2.072, -8.602], [-4.038, 10.06, -8.285], [-3.99, 1.991, -8.28], [-3.979, 4.161, -7.156], [-4.049, 7.893, -7.157], [0.001, 4.019, -7.104], [-0.022, 7.93, -7.036], [0.024, 0.104, -7.038], [-5.972, 4.052, -5.674], [2.004, 3.986, -5.68], [2.01, 8.029, -5.648], [-2.002, 4.044, -5.68], [-2.056, 7.993, -5.674], [-2.007, 10.037, -4.256], [-6.022, 6.022, -4.256], [2.007, 6.022, -4.256], [-2.007, 2.007, -4.256], [-2.007, 6.022, -4.256], [0.0, 10.037, -2.844], [-4.015, 6.022, -2.844], [-4.015, 10.037, -2.844], [0.0, 2.007, -2.844], [0.0, 6.022, -2.844], [-4.015, 4.015, -1.422], [-4.015, 8.029, -1.422], [0.0, 0.0, -1.422], [0.0, 4.015, -1.422], [0.0, 8.029, -1.422], [-6.022, 4.015, 0.0], [2.007, 4.015, 0.0], [2.007, 8.029, 0.0], [-2.007, 4.015, 0.0], [-2.007, 8.029, 0.0], [-2.007, 10.037, 1.411], [-6.022, 6.022, 1.411], [2.007, 6.022, 1.411], [-2.007, 2.007, 1.411], [-2.007, 6.022, 1.411], [0.0, 10.037, 2.822], [-4.015, 6.022, 2.822], [-4.015, 10.037, 2.822], [0.0, 2.007, 2.822], [0.0, 6.022, 2.822], [-4.015, 4.015, 4.245], [-4.015, 8.029, 4.245], [0.0, 0.0, 4.245], [0.0, 4.015, 4.245], [0.0, 8.029, 4.245], [-6.059, 4.053, 5.671], [1.978, 4.051, 5.693], [2.038, 7.985, 5.692], [-1.969, 3.968, 5.671], [-2.007, 8.026, 5.663], [-2.144, 10.059, 7.034], [-1.871, 5.991, 7.034], [-6.169, 6.065, 7.091], [-1.863, 1.955, 7.091], [2.008, 6.019, 7.189], [-4.007, 6.079, 8.193], [-0.01, 9.962, 8.194], [0.024, 5.868, 8.667], [-4.037, 10.177, 8.669], [-0.002, 2.001, 8.768], [-4.01, 4.005, 9.368], [-3.884, 7.979, 9.71], [-0.134, 8.06, 9.714], [-0.089, 0.125, 10.498], [0.092, 3.882, 10.497], [-2.381, 4.544, 11.049], [-5.645, 3.469, 11.048], [-2.01, 8.022, 11.473], [1.142, 9.041, 11.624], [-5.152, 6.999, 11.627], [2.012, 6.012, 11.75], [-4.015, 4.006, 12.284], [-1.011, 9.995, 13.135], [-3.003, 6.045, 13.136], [1.0, 3.984, 13.176], [3.016, 8.041, 13.176], [-2.022, 3.008, 13.182], [-6.01, 5.004, 13.184], [-0.008, 7.076, 13.189], [-4.005, 8.962, 13.19], [-3.022, 11.016, 13.997], [-0.995, 5.022, 13.998], [-0.001, 1.998, 14.006], [2.007, 6.011, 14.007], [-4.016, 4.005, 14.019], [1.004, 9.033, 14.08], [-5.02, 7.005, 14.083], [-2.008, 8.019, 14.106], [0.502, 5.523, 14.904], [-4.519, 10.515, 14.904], [-5.527, 3.489, 14.912], [-2.506, 4.52, 14.913], [-1.5, 1.492, 14.935], [-6.534, 6.519, 14.937], [-0.497, 8.514, 14.951], [-3.521, 7.525, 14.953], [-3.51, 2.502, 15.829], [-4.522, 5.511, 15.83], [-0.509, 3.508, 15.827], [-7.524, 4.506, 15.827], [1.507, 7.516, 15.835], [-1.507, 6.518, 15.839], [-5.524, 8.526, 15.837], [-2.51, 9.525, 15.838], [-0.5, 8.521, 16.758], [0.501, 5.512, 16.736], [-4.519, 10.528, 16.736], [-3.518, 7.518, 16.758], [-2.514, 4.509, 16.739], [-1.5, 1.496, 16.746], [-6.533, 6.515, 16.747], [-5.519, 3.501, 16.739], [-2.009, 8.021, 17.656], [-1.006, 5.007, 17.644], [2.006, 6.014, 17.648], [-5.022, 7.018, 17.651], [-4.016, 4.006, 17.65], [1.005, 9.023, 17.65], [-0.002, 1.999, 17.648], [-3.012, 11.034, 17.644], [-3.01, 6.013, 18.547], [-2.008, 3.005, 18.542], [1.002, 4.009, 18.545], [-6.021, 5.01, 18.544], [-1.005, 10.032, 18.547], [0.0, 7.016, 18.548], [3.014, 8.022, 18.544], [-4.015, 9.03, 18.547], [-2.01, 8.021, 19.447], [-1.006, 5.008, 19.443], [2.006, 6.014, 19.444], [-5.02, 7.017, 19.445], [-4.016, 4.006, 19.445], [1.003, 9.025, 19.444], [-0.001, 1.998, 19.444], [-3.012, 11.033, 19.444], [-3.514, 7.52, 20.347], [-2.51, 4.506, 20.347], [0.501, 5.511, 20.344], [-6.523, 6.515, 20.344], [-5.521, 3.506, 20.346], [-0.504, 8.524, 20.345], [-1.506, 1.497, 20.345], [-4.518, 10.532, 20.347], [-4.514, 5.513, 21.242], [-3.513, 2.503, 21.244], [-0.501, 3.505, 21.24], [-7.527, 4.51, 21.244], [-2.512, 9.53, 21.243], [-1.508, 6.517, 21.241], [1.506, 7.523, 21.24], [-5.519, 8.525, 21.241], [-3.514, 7.52, 22.145], [-2.51, 4.505, 22.144], [0.5, 5.513, 22.133], [-6.522, 6.513, 22.138], [-5.521, 3.505, 22.14], [-0.505, 8.526, 22.139], [-1.506, 1.498, 22.142], [-4.518, 10.534, 22.144], [-5.014, 7.02, 23.048], [-4.013, 4.004, 23.05], [-1.009, 5.007, 23.041], [-0.002, 1.997, 23.046], [-3.014, 11.036, 23.05], [-2.013, 8.021, 23.048], [1.005, 9.028, 23.047], [2.012, 6.018, 23.041]]}, "structure_relaxed_in_r2scan": {"lattice_angstrom": [[4.015, 8.029, 0.0], [-8.029, 4.015, 0.0], [-1.516, -2.518, 39.887]], "species": ["Nb", "Nb", "Nb", "Nb", "Nb", "Nb", "Nb", "Nb", "B", "B", "B", "B", "B", "B", "B", "B", "B", "B", "B", "B", "B", "B", "B", "B", "Nb", "Nb", "Nb", "Nb", "Nb", "Nb", "Nb", "Nb", "As", "As", "Ga", "As", "As", "As", "Al", "Al", "Al", "Al", "Al", "As", "As", "As", "As", "As", "Ga", "Ga", "Ga", "Ga", "Ga", "As", "As", "As", "As", "As", "Al", "Al", "Al", "Al", "Al", "As", "As", "As", "As", "As", "Ga", "Ga", "Ga", "Ga", "Ga", "As", "As", "As", "As", "As", "Al", "Al", "Al", "Al", "Al", "As", "As", "As", "As", "As", "Ga", "Ga", "Ga", "Ga", "Ga", "As", "As", "As", "As", "As", "Al", "Al", "Al", "Al", "Al", "As", "As", "As", "As", "As", "Ga", "Ga", "Ga", "Ga", "Ga", "As", "As", "As", "As", "As", "As", "B", "Nb", "Nb", "Nb", "Nb", "Nb", "Nb", "Nb", "Nb", "B", "B", "B", "B", "B", "B", "B", "B", "B", "B", "B", "B", "B", "B", "B", "B", "Nb", "Nb", "Nb", "Nb", "Nb", "Nb", "Nb", "Nb", "B", "B", "B", "B", "B", "B", "B", "B", "B", "B", "B", "B", "B", "B", "B", "B", "Nb", "Nb", "Nb", "Nb", "Nb", "Nb", "Nb", "Nb", "B", "B", "B", "B", "B", "B", "B", "B", "B", "B", "B", "B", "B", "B", "B", "B", "Nb", "Nb", "Nb", "Nb", "Nb", "Nb", "Nb", "Nb", "B", "B", "B", "B", "B", "B", "B", "B", "B", "B", "B", "B", "B", "B", "B", "B"], "cartesian_positions_angstrom": [[2.511, 6.525, -15.932], [-2.495, 1.506, -15.93], [-3.507, 4.523, -15.919], [-4.504, 7.523, -15.921], [0.5, 2.513, -15.892], [-0.489, 5.517, -15.891], [-1.496, 8.53, -15.884], [-6.521, 3.517, -15.884], [-0.491, 0.503, -14.975], [0.506, 7.528, -14.974], [-5.517, 5.522, -14.966], [-2.497, 6.523, -14.965], [1.511, 4.509, -14.944], [-1.496, 3.524, -14.946], [-4.509, 2.502, -14.952], [-3.505, 9.542, -14.949], [2.015, 8.029, -14.153], [-3.006, 2.991, -14.127], [-5.006, 9.053, -14.125], [-0.987, 7.002, -14.05], [-7.029, 5.042, -14.049], [-1.999, 10.038, -14.04], [-4.005, 6.023, -14.04], [0.009, 4.015, -14.036], [-5.992, 7.022, -13.231], [-3.01, 8.026, -13.253], [-2.02, 5.02, -13.229], [-5.003, 4.019, -13.255], [-1.054, 1.973, -13.24], [1.068, 6.06, -13.236], [-4.038, 11.085, -13.176], [0.04, 8.991, -13.174], [-4.96, 8.819, -11.624], [-3.057, 3.22, -11.625], [0.01, 4.019, -11.63], [2.015, 8.033, -11.488], [-6.487, 3.859, -11.118], [-1.524, 8.197, -11.115], [-1.842, 5.96, -10.253], [-6.189, 6.093, -10.245], [2.091, 6.152, -9.802], [-2.093, 1.877, -9.793], [-2.006, 10.041, -9.672], [-4.015, 6.024, -8.813], [-0.01, 5.971, -8.54], [0.008, 2.063, -8.535], [-4.021, 10.062, -8.324], [-4.009, 1.986, -8.319], [-3.988, 4.134, -7.153], [-4.04, 7.915, -7.155], [0.001, 4.019, -7.065], [-0.025, 7.959, -7.026], [0.024, 0.071, -7.027], [-5.974, 4.043, -5.668], [2.015, 3.992, -5.672], [2.007, 8.03, -5.646], [-2.013, 4.039, -5.671], [-2.056, 8.002, -5.668], [-2.007, 10.037, -4.256], [-6.022, 6.022, -4.256], [2.007, 6.022, -4.256], [-2.007, 2.007, -4.256], [-2.007, 6.022, -4.256], [0.0, 10.037, -2.844], [-4.015, 6.022, -2.844], [-4.015, 10.037, -2.844], [0.0, 2.007, -2.844], [0.0, 6.022, -2.844], [-4.015, 4.015, -1.422], [-4.015, 8.029, -1.422], [0.0, 0.0, -1.422], [0.0, 4.015, -1.422], [0.0, 8.029, -1.422], [-6.022, 4.015, 0.0], [2.007, 4.015, 0.0], [2.007, 8.029, 0.0], [-2.007, 4.015, 0.0], [-2.007, 8.029, 0.0], [-2.007, 10.037, 1.411], [-6.022, 6.022, 1.411], [2.007, 6.022, 1.411], [-2.007, 2.007, 1.411], [-2.007, 6.022, 1.411], [0.0, 10.037, 2.822], [-4.015, 6.022, 2.822], [-4.015, 10.037, 2.822], [0.0, 2.007, 2.822], [0.0, 6.022, 2.822], [-4.015, 4.015, 4.245], [-4.015, 8.029, 4.245], [0.0, 0.0, 4.245], [0.0, 4.015, 4.245], [0.0, 8.029, 4.245], [-6.051, 4.056, 5.662], [1.985, 4.055, 5.679], [2.03, 7.984, 5.678], [-1.979, 3.969, 5.662], [-2.008, 8.027, 5.656], [-2.134, 10.064, 7.029], [-1.881, 5.99, 7.028], [-6.169, 6.068, 7.082], [-1.86, 1.955, 7.081], [2.007, 6.02, 7.18], [-4.014, 6.108, 8.193], [0.001, 9.943, 8.191], [0.015, 5.858, 8.646], [-4.03, 10.193, 8.647], [0.0, 2.002, 8.746], [-4.017, 4.01, 9.339], [-3.876, 8.016, 9.732], [-0.144, 8.034, 9.728], [-0.078, 0.137, 10.493], [0.075, 3.871, 10.489], [-2.393, 4.566, 11.026], [-5.639, 3.447, 11.024], [-2.008, 8.021, 11.452], [1.154, 9.09, 11.62], [-5.18, 6.952, 11.616], [2.01, 6.015, 11.65], [-4.016, 4.006, 12.238], [-1.034, 9.995, 13.118], [-2.987, 6.046, 13.117], [1.009, 3.996, 13.175], [3.001, 8.032, 13.173], [-1.984, 3.035, 13.165], [-6.048, 4.978, 13.165], [0.008, 7.068, 13.17], [-4.025, 8.971, 13.169], [-3.034, 11.008, 13.97], [-0.986, 5.034, 13.973], [-0.002, 1.999, 13.985], [2.006, 6.013, 14.008], [-4.016, 4.006, 13.975], [1.006, 9.043, 14.066], [-5.025, 7.0, 14.067], [-2.008, 8.021, 14.099], [0.509, 5.529, 14.886], [-4.527, 10.512, 14.884], [-5.533, 3.487, 14.89], [-2.499, 4.525, 14.888], [-1.495, 1.49, 14.915], [-6.538, 6.52, 14.915], [-0.495, 8.513, 14.932], [-3.523, 7.53, 14.932], [-3.515, 2.503, 15.831], [-4.517, 5.508, 15.834], [-0.497, 3.512, 15.826], [-7.532, 4.498, 15.823], [1.505, 7.514, 15.854], [-1.502, 6.522, 15.848], [-5.527, 8.529, 15.855], [-2.514, 9.52, 15.848], [-0.499, 8.527, 16.746], [0.503, 5.513, 16.738], [-4.52, 10.528, 16.737], [-3.519, 7.515, 16.746], [-2.513, 4.513, 16.723], [-1.498, 1.501, 16.736], [-6.536, 6.51, 16.737], [-5.522, 3.501, 16.722], [-2.01, 8.023, 17.654], [-1.003, 5.01, 17.645], [2.004, 6.013, 17.65], [-5.022, 7.015, 17.643], [-4.017, 4.008, 17.645], [1.005, 9.025, 17.643], [-0.001, 1.998, 17.639], [-3.013, 11.03, 17.645], [-3.007, 6.014, 18.562], [-2.011, 3.003, 18.553], [1.007, 4.003, 18.565], [-6.027, 5.008, 18.555], [-1.004, 10.029, 18.561], [-0.006, 7.02, 18.561], [3.009, 8.023, 18.559], [-4.017, 9.023, 18.559], [-2.011, 8.022, 19.455], [-1.006, 5.006, 19.453], [2.005, 6.014, 19.454], [-5.019, 7.016, 19.449], [-4.014, 4.006, 19.448], [1.004, 9.025, 19.447], [-0.003, 1.999, 19.446], [-3.014, 11.033, 19.454], [-3.516, 7.518, 20.372], [-2.511, 4.507, 20.369], [0.498, 5.512, 20.367], [-6.526, 6.512, 20.369], [-5.524, 3.504, 20.371], [-0.503, 8.525, 20.373], [-1.508, 1.498, 20.368], [-4.516, 10.529, 20.369], [-4.52, 5.514, 21.265], [-3.521, 2.494, 21.277], [-0.497, 3.501, 21.279], [-7.525, 4.514, 21.279], [-2.508, 9.52, 21.268], [-1.507, 6.524, 21.268], [1.499, 7.524, 21.282], [-5.524, 8.516, 21.272], [-3.516, 7.519, 22.183], [-2.514, 4.508, 22.179], [0.5, 5.511, 22.164], [-6.524, 6.511, 22.175], [-5.52, 3.505, 22.172], [-0.506, 8.528, 22.176], [-1.509, 1.496, 22.176], [-4.516, 10.529, 22.177], [-5.016, 7.018, 23.094], [-4.015, 4.007, 23.088], [-1.016, 5.009, 23.082], [-0.007, 1.993, 23.093], [-3.015, 11.031, 23.088], [-2.017, 8.019, 23.092], [1.005, 9.031, 23.094], [2.012, 6.013, 23.082]]}}, {"contact_face": "(0001)", "contact_strains_percent": [1.8, -5.0], "area_angstrom2": 96.7, "formula": "Al24As56B96Ga24Nb60", "electron_barrier_eV": 0.69, "hole_barrier_eV": 1.05, "interface_energy_J_per_m2": 1.74, "rough_electron_barriers_at_the_semiconductors_upper_and_lower_faces_from_the_field_in_its_middle_eV": [0.59, 0.8], "k_mesh": [4, 4, 1], "largest_force_eV_per_angstrom": 0.076, "relaxation_settled": true, "thickest_mixed_layer_angstrom": 0.0, "contact_atoms": 156, "contact_atoms_over_3.6_angstrom_from_the_semiconductors": 129, "structure_from_the_learned_potential": {"lattice_angstrom": [[4.015, 8.029, 0.0], [-8.029, 8.029, 0.0], [3.635, -0.415, 40.304]], "species": ["B", "B", "B", "B", "B", "B", "B", "B", "B", "B", "B", "B", "B", "B", "B", "B", "B", "B", "B", "B", "B", "B", "B", "B", "Nb", "Nb", "Nb", "Nb", "Nb", "Nb", "Nb", "Nb", "Nb", "Nb", "Nb", "Nb", "As", "As", "As", "As", "As", "As", "Al", "Al", "Al", "Al", "Al", "Al", "As", "As", "As", "As", "As", "As", "Ga", "Ga", "Ga", "Ga", "Ga", "Ga", "As", "As", "As", "As", "As", "As", "Al", "Al", "Al", "Al", "Al", "Al", "As", "As", "As", "As", "As", "As", "Ga", "Ga", "Ga", "Ga", "Ga", "Ga", "As", "As", "As", "As", "As", "As", "Al", "Al", "Al", "Al", "Al", "Al", "As", "As", "As", "As", "As", "As", "Ga", "Ga", "Ga", "Ga", "Ga", "Ga", "As", "As", "As", "As", "As", "As", "Al", "Al", "Al", "Al", "Al", "Al", "As", "As", "As", "As", "As", "As", "Ga", "Ga", "Ga", "Ga", "Ga", "Ga", "As", "As", "As", "As", "As", "As", "As", "As", "Nb", "Nb", "Nb", "Nb", "Nb", "Nb", "Nb", "Nb", "Nb", "Nb", "Nb", "Nb", "B", "B", "B", "B", "B", "B", "B", "B", "B", "B", "B", "B", "B", "B", "B", "B", "B", "B", "B", "B", "B", "B", "B", "B", "Nb", "Nb", "Nb", "Nb", "Nb", "Nb", "Nb", "Nb", "Nb", "Nb", "Nb", "Nb", "B", "B", "B", "B", "B", "B", "B", "B", "B", "B", "B", "B", "B", "B", "B", "B", "B", "B", "B", "B", "B", "B", "B", "B", "Nb", "Nb", "Nb", "Nb", "Nb", "Nb", "Nb", "Nb", "Nb", "Nb", "Nb", "Nb", "B", "B", "B", "B", "B", "B", "B", "B", "B", "B", "B", "B", "B", "B", "B", "B", "B", "B", "B", "B", "B", "B", "B", "B", "Nb", "Nb", "Nb", "Nb", "Nb", "Nb", "Nb", "Nb", "Nb", "Nb", "Nb", "Nb"], "cartesian_positions_angstrom": [[-3.966, 9.54, -14.92], [-2.511, 10.415, -14.896], [-3.856, 7.714, -14.901], [-0.517, 2.328, -14.875], [-5.534, 10.411, -14.876], [-0.959, 9.489, -14.878], [0.501, 10.358, -14.871], [-6.975, 9.488, -14.864], [-3.626, 4.131, -14.868], [-2.18, 5.028, -14.858], [-5.309, 6.829, -14.859], [-0.626, 4.132, -14.851], [-1.169, 13.072, -14.857], [-2.302, 6.82, -14.858], [2.052, 9.456, -14.844], [-2.63, 12.186, -14.85], [-5.639, 12.181, -14.838], [-6.87, 7.717, -14.84], [-0.844, 7.713, -14.834], [0.818, 5.042, -14.811], [2.164, 7.708, -14.799], [0.71, 6.822, -14.798], [-4.185, 13.082, -14.794], [-4.307, 14.848, -14.78], [-5.357, 8.628, -13.369], [-2.46, 8.647, -13.364], [-1.058, 11.266, -13.343], [0.923, 3.227, -13.333], [-2.054, 3.19, -13.307], [-3.724, 5.904, -13.294], [-0.804, 5.93, -13.238], [-2.663, 13.964, -13.231], [-4.072, 11.3, -13.229], [2.241, 5.918, -13.199], [-0.376, 0.571, -13.185], [0.586, 8.604, -13.174], [-2.338, 4.646, -11.327], [-2.338, 12.082, -11.267], [-5.851, 11.981, -11.246], [-1.336, 7.925, -11.241], [-6.488, 7.934, -11.24], [2.124, 7.736, -11.219], [-2.009, 2.103, -10.561], [-1.977, 10.013, -9.99], [-6.047, 9.965, -9.872], [-2.117, 14.031, -9.808], [2.066, 5.855, -9.739], [-1.912, 6.201, -9.608], [0.124, 10.095, -8.733], [-0.139, 2.058, -8.687], [-3.988, 9.963, -8.546], [-4.062, 6.105, -8.476], [-4.014, 14.014, -8.346], [0.09, 5.987, -8.344], [0.027, 12.018, -7.173], [0.049, 8.144, -7.143], [-0.055, 0.093, -7.138], [-0.019, 3.921, -7.058], [-3.993, 11.959, -7.041], [-4.042, 8.054, -7.01], [-1.958, 12.022, -5.686], [-6.08, 8.056, -5.672], [2.008, 3.979, -5.662], [2.004, 8.057, -5.668], [-2.03, 4.004, -5.672], [-1.973, 8.045, -5.692], [-2.007, 10.037, -4.256], [-6.022, 6.022, -4.256], [-6.022, 10.037, -4.256], [2.007, 6.022, -4.256], [2.007, 10.037, -4.256], [-2.007, 6.022, -4.256], [0.0, 10.037, -2.844], [-4.015, 6.022, -2.844], [-4.015, 10.037, -2.844], [-4.015, 14.051, -2.844], [0.0, 2.007, -2.844], [0.0, 6.022, -2.844], [0.0, 12.044, -1.422], [-4.015, 8.029, -1.422], [-4.015, 12.044, -1.422], [0.0, 0.0, -1.422], [0.0, 4.015, -1.422], [0.0, 8.029, -1.422], [-2.007, 12.044, 0.0], [-6.022, 8.029, 0.0], [2.007, 4.015, 0.0], [2.007, 8.029, 0.0], [-2.007, 4.015, 0.0], [-2.007, 8.029, 0.0], [-2.007, 10.037, 1.411], [-6.022, 6.022, 1.411], [-6.022, 10.037, 1.411], [2.007, 6.022, 1.411], [2.007, 10.037, 1.411], [-2.007, 6.022, 1.411], [0.0, 10.037, 2.822], [-4.015, 6.022, 2.822], [-4.015, 10.037, 2.822], [-4.015, 14.051, 2.822], [0.0, 2.007, 2.822], [0.0, 6.022, 2.822], [0.0, 12.044, 4.245], [-4.015, 8.029, 4.245], [-4.015, 12.044, 4.245], [0.0, 0.0, 4.245], [0.0, 4.015, 4.245], [0.0, 8.029, 4.245], [-2.011, 12.056, 5.629], [-6.043, 8.062, 5.702], [1.972, 4.01, 5.685], [2.033, 8.054, 5.707], [-1.969, 4.021, 5.712], [-2.004, 7.957, 5.656], [-2.085, 10.006, 6.921], [-5.967, 6.016, 7.036], [1.939, 6.025, 7.08], [-1.928, 2.031, 7.147], [-6.153, 10.069, 7.149], [-1.84, 6.009, 7.16], [-0.07, 10.09, 8.286], [-3.982, 13.89, 8.384], [-4.078, 9.952, 8.378], [-3.962, 5.974, 8.494], [0.097, 5.81, 8.678], [-0.022, 1.957, 8.866], [-0.031, 8.028, 9.511], [-3.897, 11.905, 9.792], [-0.162, 11.959, 9.817], [-4.285, 7.975, 9.807], [-3.985, 15.772, 9.865], [0.103, 2.637, 11.37], [-2.019, 12.048, 11.462], [-6.141, 7.387, 11.544], [-2.525, 3.863, 11.613], [-5.487, 11.913, 11.616], [-1.469, 6.167, 11.659], [2.521, 7.263, 11.694], [-0.208, 8.962, 11.72], [-3.301, 8.968, 11.747], [-3.49, 10.877, 13.473], [-0.417, 10.877, 13.486], [-2.102, 13.578, 13.546], [-7.805, 8.205, 13.577], [-1.783, 8.146, 13.626], [-5.168, 13.559, 13.617], [-3.092, 5.491, 13.678], [1.238, 8.189, 13.69], [-4.817, 8.188, 13.68], [-6.502, 10.876, 13.696], [-1.409, 2.827, 13.706], [-0.102, 5.493, 13.722], [-2.017, 11.754, 15.154], [-1.892, 9.996, 15.168], [-3.558, 12.659, 15.171], [-3.681, 14.435, 15.19], [-4.591, 4.62, 15.194], [-0.35, 9.104, 15.213], [-3.34, 9.104, 15.206], [-3.032, 3.718, 15.217], [-4.897, 9.986, 15.21], [-4.695, 6.4, 15.211], [-5.0, 11.753, 15.216], [1.106, 9.981, 15.233], [-6.263, 7.3, 15.225], [-3.244, 7.305, 15.231], [-6.358, 9.08, 15.232], [2.807, 7.3, 15.238], [-0.216, 7.295, 15.249], [2.679, 9.076, 15.248], [-1.561, 4.612, 15.254], [1.473, 4.608, 15.25], [1.348, 6.4, 15.253], [-1.672, 6.398, 15.255], [0.008, 3.72, 15.272], [0.118, 1.924, 15.267], [-2.122, 13.537, 16.882], [-3.445, 10.874, 16.894], [-0.461, 10.875, 16.9], [-4.794, 8.194, 16.893], [-1.787, 8.202, 16.894], [1.227, 8.193, 16.914], [-3.134, 5.51, 16.903], [-0.108, 5.512, 16.929], [-5.112, 13.54, 16.9], [-1.458, 2.835, 16.918], [-6.453, 10.861, 16.914], [-7.801, 8.184, 16.913], [-6.237, 7.297, 18.622], [-3.56, 12.654, 18.623], [-4.573, 4.626, 18.623], [-4.897, 9.976, 18.625], [-1.894, 9.979, 18.624], [1.114, 9.978, 18.63], [-3.232, 7.302, 18.621], [-0.221, 7.302, 18.629], [2.794, 7.298, 18.628], [-1.561, 4.624, 18.63], [1.46, 4.622, 18.629], [0.118, 1.946, 18.63], [-4.69, 6.404, 18.62], [-2.013, 11.759, 18.623], [-3.02, 3.728, 18.626], [-3.349, 9.082, 18.621], [-0.342, 9.082, 18.625], [2.673, 9.079, 18.633], [-1.68, 6.406, 18.623], [1.338, 6.402, 18.629], [-3.679, 14.429, 18.626], [-0.0, 3.726, 18.63], [-5.015, 11.756, 18.626], [-6.354, 9.078, 18.63], [-2.117, 13.544, 20.336], [-3.455, 10.869, 20.336], [-0.448, 10.872, 20.337], [-4.793, 8.189, 20.338], [-1.786, 8.193, 20.334], [1.228, 8.191, 20.335], [-3.125, 5.517, 20.333], [-0.11, 5.515, 20.335], [-5.124, 13.542, 20.337], [-1.449, 2.839, 20.336], [-6.462, 10.866, 20.337], [-7.802, 8.187, 20.334], [-6.239, 7.295, 22.056], [-3.561, 12.654, 22.064], [-4.57, 4.63, 22.058], [-4.901, 9.973, 22.056], [-1.894, 9.981, 22.052], [1.12, 9.98, 22.048], [-3.233, 7.298, 22.052], [-0.219, 7.3, 22.048], [2.797, 7.296, 22.051], [-1.558, 4.627, 22.051], [1.46, 4.622, 22.057], [0.12, 1.944, 22.05], [-4.69, 6.401, 22.061], [-2.012, 11.763, 22.058], [-3.015, 3.733, 22.051], [-3.351, 9.08, 22.055], [-0.339, 9.084, 22.051], [2.678, 9.078, 22.046], [-1.679, 6.404, 22.053], [1.339, 6.401, 22.05], [-3.68, 14.428, 22.06], [0.001, 3.726, 22.047], [-5.018, 11.756, 22.057], [-6.357, 9.074, 22.053], [-2.117, 13.549, 23.81], [-3.456, 10.87, 23.779], [-0.446, 10.892, 23.77], [-4.8, 8.176, 23.785], [-1.791, 8.195, 23.765], [1.236, 8.19, 23.758], [-3.129, 5.52, 23.792], [-0.107, 5.51, 23.761], [-5.123, 13.545, 23.793], [-1.445, 2.843, 23.761], [-6.463, 10.855, 23.777], [-7.798, 8.175, 23.776]]}, "structure_relaxed_in_r2scan": {"lattice_angstrom": [[4.015, 8.029, 0.0], [-8.029, 8.029, 0.0], [3.649, -0.393, 40.229]], "species": ["B", "B", "B", "B", "B", "B", "B", "B", "B", "B", "B", "B", "B", "B", "B", "B", "B", "B", "B", "B", "B", "B", "B", "B", "Nb", "Nb", "Nb", "Nb", "Nb", "Nb", "Nb", "Nb", "Nb", "Nb", "Nb", "Nb", "As", "As", "As", "As", "As", "As", "Al", "Al", "Al", "Al", "Al", "Al", "As", "As", "As", "As", "As", "As", "Ga", "Ga", "Ga", "Ga", "Ga", "Ga", "As", "As", "As", "As", "As", "As", "Al", "Al", "Al", "Al", "Al", "Al", "As", "As", "As", "As", "As", "As", "Ga", "Ga", "Ga", "Ga", "Ga", "Ga", "As", "As", "As", "As", "As", "As", "Al", "Al", "Al", "Al", "Al", "Al", "As", "As", "As", "As", "As", "As", "Ga", "Ga", "Ga", "Ga", "Ga", "Ga", "As", "As", "As", "As", "As", "As", "Al", "Al", "Al", "Al", "Al", "Al", "As", "As", "As", "As", "As", "As", "Ga", "Ga", "Ga", "Ga", "Ga", "Ga", "As", "As", "As", "As", "As", "As", "As", "As", "Nb", "Nb", "Nb", "Nb", "Nb", "Nb", "Nb", "Nb", "Nb", "Nb", "Nb", "Nb", "B", "B", "B", "B", "B", "B", "B", "B", "B", "B", "B", "B", "B", "B", "B", "B", "B", "B", "B", "B", "B", "B", "B", "B", "Nb", "Nb", "Nb", "Nb", "Nb", "Nb", "Nb", "Nb", "Nb", "Nb", "Nb", "Nb", "B", "B", "B", "B", "B", "B", "B", "B", "B", "B", "B", "B", "B", "B", "B", "B", "B", "B", "B", "B", "B", "B", "B", "B", "Nb", "Nb", "Nb", "Nb", "Nb", "Nb", "Nb", "Nb", "Nb", "Nb", "Nb", "Nb", "B", "B", "B", "B", "B", "B", "B", "B", "B", "B", "B", "B", "B", "B", "B", "B", "B", "B", "B", "B", "B", "B", "B", "B", "Nb", "Nb", "Nb", "Nb", "Nb", "Nb", "Nb", "Nb", "Nb", "Nb", "Nb", "Nb"], "cartesian_positions_angstrom": [[-3.988, 9.519, -14.892], [-2.539, 10.39, -14.876], [-3.888, 7.706, -14.891], [-0.535, 2.318, -14.862], [-5.55, 10.394, -14.85], [-0.976, 9.471, -14.87], [0.483, 10.343, -14.87], [-6.995, 9.474, -14.848], [-3.647, 4.113, -14.873], [-2.199, 5.012, -14.86], [-5.341, 6.819, -14.861], [-0.635, 4.112, -14.854], [-1.204, 13.054, -14.854], [-2.319, 6.807, -14.856], [2.036, 9.444, -14.857], [-2.65, 12.156, -14.857], [-5.65, 12.159, -14.85], [-6.9, 7.709, -14.853], [-0.863, 7.698, -14.849], [0.808, 5.018, -14.815], [2.15, 7.695, -14.828], [0.701, 6.796, -14.814], [-4.208, 13.057, -14.804], [-4.324, 14.834, -14.801], [-5.398, 8.591, -13.351], [-2.472, 8.602, -13.354], [-1.08, 11.264, -13.34], [0.917, 3.232, -13.323], [-2.076, 3.187, -13.32], [-3.751, 5.883, -13.289], [-0.815, 5.909, -13.231], [-2.707, 13.944, -13.223], [-4.096, 11.305, -13.193], [2.231, 5.92, -13.21], [-0.412, 0.55, -13.177], [0.571, 8.569, -13.204], [-2.42, 4.646, -11.328], [-2.339, 12.05, -11.248], [-5.841, 11.987, -11.231], [-1.289, 7.963, -11.225], [-6.592, 7.917, -11.224], [2.073, 7.768, -11.215], [-1.95, 2.131, -10.527], [-1.963, 9.997, -9.972], [-6.016, 9.942, -9.929], [-2.089, 14.016, -9.833], [2.067, 5.873, -9.745], [-1.889, 6.206, -9.644], [0.145, 10.105, -8.7], [-0.097, 2.061, -8.67], [-3.984, 9.96, -8.532], [-4.036, 6.112, -8.474], [-3.997, 14.017, -8.349], [0.092, 5.992, -8.331], [0.036, 12.029, -7.161], [0.057, 8.15, -7.134], [-0.042, 0.09, -7.135], [-0.003, 3.926, -7.052], [-3.992, 11.96, -7.05], [-4.04, 8.054, -7.006], [-1.96, 12.027, -5.68], [-6.073, 8.052, -5.66], [2.017, 3.985, -5.653], [2.013, 8.054, -5.66], [-2.018, 4.01, -5.663], [-1.971, 8.043, -5.682], [-2.007, 10.037, -4.256], [-6.022, 6.022, -4.256], [-6.022, 10.037, -4.256], [2.007, 6.022, -4.256], [2.007, 10.037, -4.256], [-2.007, 6.022, -4.256], [0.0, 10.037, -2.844], [-4.015, 6.022, -2.844], [-4.015, 10.037, -2.844], [-4.015, 14.051, -2.844], [0.0, 2.007, -2.844], [0.0, 6.022, -2.844], [0.0, 12.044, -1.422], [-4.015, 8.029, -1.422], [-4.015, 12.044, -1.422], [0.0, 0.0, -1.422], [0.0, 4.015, -1.422], [0.0, 8.029, -1.422], [-2.007, 12.044, 0.0], [-6.022, 8.029, 0.0], [2.007, 4.015, 0.0], [2.007, 8.029, 0.0], [-2.007, 4.015, 0.0], [-2.007, 8.029, 0.0], [-2.007, 10.037, 1.411], [-6.022, 6.022, 1.411], [-6.022, 10.037, 1.411], [2.007, 6.022, 1.411], [2.007, 10.037, 1.411], [-2.007, 6.022, 1.411], [0.0, 10.037, 2.822], [-4.015, 6.022, 2.822], [-4.015, 10.037, 2.822], [-4.015, 14.051, 2.822], [0.0, 2.007, 2.822], [0.0, 6.022, 2.822], [0.0, 12.044, 4.245], [-4.015, 8.029, 4.245], [-4.015, 12.044, 4.245], [0.0, 0.0, 4.245], [0.0, 4.015, 4.245], [0.0, 8.029, 4.245], [-2.01, 12.049, 5.635], [-6.042, 8.066, 5.69], [1.982, 4.002, 5.673], [2.033, 8.055, 5.694], [-1.975, 4.006, 5.696], [-2.005, 7.964, 5.639], [-2.064, 9.996, 6.95], [-5.976, 6.022, 7.038], [1.947, 6.021, 7.068], [-1.925, 2.021, 7.161], [-6.155, 10.065, 7.163], [-1.836, 6.007, 7.126], [-0.053, 10.041, 8.322], [-3.982, 13.926, 8.397], [-4.067, 9.955, 8.378], [-3.946, 5.967, 8.45], [0.089, 5.759, 8.624], [-0.022, 1.96, 8.881], [0.035, 7.945, 9.566], [-3.885, 11.924, 9.784], [-0.153, 11.965, 9.81], [-4.254, 7.954, 9.801], [-3.986, 15.788, 9.941], [0.074, 2.594, 11.407], [-2.011, 12.088, 11.427], [-6.071, 7.389, 11.547], [-2.546, 3.862, 11.621], [-5.404, 11.891, 11.653], [-1.538, 6.242, 11.654], [2.387, 7.186, 11.658], [-0.206, 8.999, 11.73], [-3.275, 8.98, 11.742], [-3.496, 10.894, 13.471], [-0.426, 10.897, 13.463], [-2.109, 13.569, 13.563], [-7.825, 8.176, 13.529], [-1.784, 8.167, 13.663], [-5.17, 13.568, 13.636], [-3.078, 5.487, 13.715], [1.23, 8.202, 13.696], [-4.819, 8.214, 13.687], [-6.515, 10.891, 13.701], [-1.425, 2.825, 13.708], [-0.116, 5.522, 13.718], [-2.028, 11.766, 15.18], [-1.897, 10.003, 15.193], [-3.566, 12.663, 15.196], [-3.682, 14.446, 15.219], [-4.605, 4.634, 15.221], [-0.355, 9.113, 15.252], [-3.346, 9.11, 15.235], [-3.04, 3.727, 15.241], [-4.906, 9.99, 15.232], [-4.703, 6.41, 15.224], [-5.009, 11.758, 15.235], [1.098, 9.992, 15.264], [-6.268, 7.307, 15.236], [-3.248, 7.31, 15.25], [-6.373, 9.08, 15.234], [2.803, 7.305, 15.261], [-0.22, 7.302, 15.269], [2.681, 9.077, 15.256], [-1.57, 4.611, 15.268], [1.466, 4.611, 15.267], [1.352, 6.403, 15.269], [-1.672, 6.401, 15.281], [-0.001, 3.732, 15.277], [0.108, 1.926, 15.266], [-2.129, 13.549, 16.941], [-3.458, 10.875, 16.942], [-0.468, 10.895, 16.949], [-4.803, 8.198, 16.94], [-1.785, 8.188, 16.941], [1.215, 8.198, 16.95], [-3.146, 5.528, 16.952], [-0.109, 5.513, 16.951], [-5.114, 13.539, 16.95], [-1.457, 2.841, 16.96], [-6.462, 10.861, 16.961], [-7.82, 8.208, 16.986], [-6.244, 7.302, 18.632], [-3.566, 12.656, 18.626], [-4.576, 4.628, 18.636], [-4.902, 9.978, 18.62], [-1.896, 9.981, 18.604], [1.109, 9.98, 18.62], [-3.234, 7.306, 18.622], [-0.224, 7.306, 18.623], [2.783, 7.3, 18.636], [-1.564, 4.63, 18.626], [1.454, 4.626, 18.626], [0.109, 1.952, 18.632], [-4.696, 6.414, 18.62], [-2.021, 11.767, 18.62], [-3.025, 3.735, 18.623], [-3.353, 9.088, 18.613], [-0.347, 9.09, 18.615], [2.663, 9.085, 18.629], [-1.685, 6.417, 18.624], [1.33, 6.41, 18.627], [-3.69, 14.438, 18.622], [-0.008, 3.737, 18.633], [-5.023, 11.763, 18.625], [-6.362, 9.085, 18.622], [-2.125, 13.553, 20.314], [-3.463, 10.872, 20.324], [-0.451, 10.875, 20.329], [-4.797, 8.191, 20.312], [-1.787, 8.198, 20.326], [1.218, 8.198, 20.324], [-3.129, 5.521, 20.303], [-0.113, 5.517, 20.323], [-5.136, 13.545, 20.334], [-1.452, 2.847, 20.306], [-6.472, 10.87, 20.303], [-7.81, 8.195, 20.307], [-6.246, 7.298, 22.002], [-3.567, 12.656, 22.009], [-4.573, 4.634, 22.003], [-4.909, 9.98, 22.008], [-1.898, 9.986, 22.001], [1.116, 9.982, 21.994], [-3.237, 7.3, 22.0], [-0.226, 7.303, 21.999], [2.788, 7.299, 22.0], [-1.562, 4.628, 22.001], [1.452, 4.625, 22.004], [0.112, 1.95, 22.001], [-4.694, 6.405, 22.01], [-2.017, 11.772, 22.003], [-3.017, 3.742, 21.999], [-3.355, 9.088, 22.003], [-0.342, 9.088, 22.002], [2.671, 9.085, 21.999], [-1.683, 6.412, 22.006], [1.33, 6.406, 22.004], [-3.687, 14.435, 22.007], [-0.006, 3.733, 21.997], [-5.025, 11.763, 22.003], [-6.365, 9.086, 22.005], [-2.123, 13.553, 23.705], [-3.456, 10.869, 23.66], [-0.446, 10.887, 23.647], [-4.796, 8.183, 23.656], [-1.801, 8.215, 23.646], [1.224, 8.197, 23.659], [-3.143, 5.527, 23.691], [-0.124, 5.521, 23.686], [-5.124, 13.542, 23.695], [-1.443, 2.839, 23.65], [-6.472, 10.867, 23.676], [-7.809, 8.179, 23.654]]}}], "notes_on_the_results": {"notes": ["in cells 1, 2 and 3 the two interfaces together are rich in the semiconductor's anions, as the search could choose among a face's endings and add atoms; a real contact with fewer to draw on could have another barrier", "the search could add or remove atoms at the chemical potentials given, as if from a reservoir, and the interface energy includes what that gained; had the two crystals been their only source, with pure elements left over or the alloy's proportions shifted, the same cells would give 2.67 J/m², or less if those elements reacted in turn", "along (001) this ordered alloy is a stack of pure planes, and the search tried only three of each face's four endings, so which parent compound's layer meets the contact, and a surplus of up to a plane, may come from that limit or from only a slight preference"]}, "run_times": ["structure search with the learned potential PET-MAD, 7 runs (153 to 264 atoms): 559 to 1,375 s each on 16 vCPUs (AMD EPYC, Intel Xeon).", "r²SCAN relaxation in our DFT code, 2 runs (202 to 216 atoms): 302 to 438 s each on 16 vCPUs (AMD EPYC).", "r²SCAN single point in our DFT code (202 atoms): 503 s on 60 vCPUs (Intel Xeon).", "r²SCAN single point in our DFT code, 2 runs (216 to 260 atoms): 245 to 352 s each on 60 vCPUs (Intel Xeon).", "r²SCAN relaxation in our DFT code (260 atoms): 422 s on 60 vCPUs (Intel Xeon)."]}